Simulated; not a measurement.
{"material": "amorphous Ta₇₁Zr₁₈Al₆Si₅ oxide", "nominal_atomic_percent": {"Al": 1.8, "O": 69.92, "Si": 1.5, "Ta": 21.35, "Zr": 5.41}, "how_its_cells_were_made": "The learned potential PET-MAD-S 1.6 cooled 6 melts of about 102 atoms (starting temperature 4200 to 4400 K) at 92 to 96 K/ps, with its pressure corrected to DFT's, to 45% of their starting temperature, and then to 300 K in a few ps. VASP, in r²SCAN+rVV10 without spin, then relaxed each glass's atoms and volume at 0 K. Springs kept the hot anions from pairing. So fast a quench leaves more disorder than a real glass has, and the composition may really crystallise or unmix.", "cell": "Number 3 of 6. One cell's values scatter about the glass's.", "atoms_in_the_cell": {"Al": 2, "O": 72, "Si": 1, "Ta": 22, "Zr": 6}, "structure": {"method": "A learned potential's quench, last relaxed in r²SCAN+rVV10 by our DFT code.", "cubic_cell_side_angstrom": 11.421, "positions_angstrom": {"Al": [[4.46, 6.47, 4.34], [0.9, 3.63, 1.23]], "O": [[10.96, 3.26, 5.03], [11.12, 9.96, 1.52], [4.6, 4.69, 4.09], [0.77, 7.56, 1.27], [8.08, 5.56, 9.9], [8.28, 5.3, 3.61], [8.33, 8.62, 2.31], [3.25, 6.79, 0.43], [2.96, 10.69, 6.0], [6.91, 2.03, 6.15], [5.52, 3.06, 8.4], [1.82, 2.41, 3.78], [9.58, 7.53, 8.61], [2.94, 4.4, 9.65], [9.91, 6.35, 1.82], [5.5, 4.47, 11.08], [2.83, 9.65, 10.02], [9.89, 10.42, 9.21], [5.77, 7.36, 10.68], [10.85, 8.22, 3.59], [5.58, 9.05, 1.83], [7.82, 6.24, 7.05], [6.55, 4.55, 5.64], [1.22, 11.15, 8.25], [8.8, 7.62, 5.1], [7.14, 10.84, 3.18], [8.6, 3.77, 7.81], [3.75, 0.72, 8.5], [2.68, 3.31, 1.45], [11.21, 5.86, 4.43], [5.12, 0.38, 1.59], [10.83, 5.23, 9.14], [1.27, 7.61, 5.37], [7.77, 9.34, 7.94], [9.33, 1.26, 3.95], [3.74, 7.15, 5.81], [4.04, 1.82, 11.18], [2.59, 8.69, 7.36], [9.15, 8.35, 11.39], [10.22, 0.93, 7.25], [10.68, 9.23, 6.44], [6.09, 7.04, 4.39], [2.56, 9.52, 1.11], [8.06, 11.04, 5.82], [4.39, 9.17, 4.24], [6.89, 9.87, 10.68], [4.19, 2.49, 3.22], [1.43, 1.39, 6.03], [0.17, 3.42, 7.52], [1.83, 0.69, 1.18], [6.89, 2.45, 3.61], [5.35, 0.44, 4.58], [4.14, 2.52, 5.87], [7.31, 0.61, 8.51], [2.05, 4.59, 5.07], [0.58, 3.93, 11.0], [1.64, 5.42, 7.51], [3.08, 6.37, 3.27], [3.23, 11.38, 3.09], [7.33, 6.23, 1.18], [8.52, 4.07, 1.21], [1.83, 9.18, 3.6], [0.46, 8.39, 10.24], [10.47, 6.01, 6.68], [11.15, 2.58, 2.03], [0.5, 0.15, 3.66], [4.59, 6.11, 8.23], [2.62, 7.14, 9.49], [1.63, 2.3, 9.07], [7.6, 2.85, 10.06], [4.93, 9.81, 8.24], [1.21, 4.88, 2.46]], "Si": [[8.53, 5.51, 2.02]], "Ta": [[9.12, 5.61, 8.27], [0.57, 1.38, 7.61], [0.37, 4.68, 5.91], [5.24, 10.51, 2.99], [7.51, 6.17, 5.13], [5.65, 3.12, 4.84], [7.21, 2.47, 8.05], [3.0, 6.77, 7.66], [2.11, 8.17, 11.3], [11.13, 1.87, 3.71], [1.02, 4.21, 9.22], [2.82, 8.94, 5.26], [7.51, 0.76, 4.44], [3.01, 10.38, 8.37], [1.36, 10.54, 2.23], [10.14, 8.72, 9.85], [10.03, 8.31, 1.84], [2.82, 4.07, 3.35], [3.53, 1.46, 1.56], [10.64, 7.62, 5.46], [7.37, 4.34, 11.11], [6.59, 10.29, 8.92]], "Zr": [[4.39, 6.05, 10.34], [1.13, 6.85, 3.14], [9.35, 10.51, 7.2], [3.19, 1.07, 4.91], [6.91, 8.27, 0.62], [3.79, 2.49, 9.4]]}}, "density": {"method": "The volume that VASP's r²SCAN+rVV10 gave after the learned potential's quench.", "known_error": "It was 4% from the measured density (root mean square) in 45 oxide glasses and dense films.", "g_per_cm3": 6.42}, "thermal_conductivity": {"method": "Calculated by the harmonic theory of Allen and Feldman, in r²SCAN+rVV10 without spin, by our plane-wave PAW DFT code. That relaxed the cell's atoms again at its volume, to 0.003 eV/Å, and found its force constants by perturbation theory, at 500 eV and Γ. They were interpolated to 4×4×4 wavevectors, with the long-ranged forces of the Born charges. A mode's diffusivity sums its couplings to the others by the heat flux, and we gave that sum's delta function a Gaussian's standard deviation of 1.1 meV, which is four spacings of the lower half of the modes. The modes have Bose–Einstein statistics, and the structure is frozen at every temperature. Anharmonicity, the long free paths of sound waves, any electrons' heat and a film's interfaces are left out.", "known_error": "It usually reads low, and it failed its check on films. For about 55 bulk oxide glasses at room temperature, it gave a median 0.8 of the measured value, and 0.65 to 1.1 for eight in ten. About a quarter of those were measured as diffusivities, which we multiplied by our own heat capacities. For 19 oxide and nitride films the median was 0.8 too, but that range was 0.5 to 1.6, and it predicted the changes between one laboratory's films no better than assuming none. In–Zn and In–Ga–Zn oxides read 0.45 to 0.75, and no oxide of Hf or Zr could be checked. Other temperatures are nearly unchecked, and the cold values can be much lower still, as Si₃N₄'s was at 100 K.", "at_300_k_w_per_m_k": 0.618, "along_x_y_and_z_at_300_k_w_per_m_k": [0.603, 0.61, 0.64], "by_temperature_w_per_m_k": {"100 K": 0.333, "150 K": 0.439, "200 K": 0.517, "250 K": 0.574, "300 K": 0.618, "400 K": 0.675, "500 K": 0.709, "600 K": 0.73}}, "dielectric_response": {"method": "Perturbation theory in r²SCAN+rVV10 by our DFT code, on a shifted 2×2×2 mesh, with the ions' part from the harmonic modes at Γ. One soft mode can dominate that part in a cell.", "known_error": "These weren't themselves checked against measurements. In 356 oxide cells both constants were a median 2% above those of a method in VASP, whose static constant erred by about 25% against measured oxides. That one was 1.6 to 1.8 times too high for five of nine films with much La or Zr, and only 0.4 to 0.6 of the four highest measured constants, those of Nb₂O₅, SrTa₂O₆, LaLuO₃ and a bismuth borate.", "electronic_dielectric_constant": 3.91, "static_dielectric_constant": 15.3, "mean_born_charges_e": {"Al": 3.23, "O": -2.35, "Si": 3.69, "Ta": 5.82, "Zr": 5.23}}, "run_times": ["r²SCAN+rVV10 relaxation, perturbation theory with a field and Allen–Feldman sums in our DFT code (103 atoms): 690 s on 16 vCPUs (AMD EPYC)."]}